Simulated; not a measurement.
{"material": "amorphous SiO₂/largely crystalline HfO₂ with an oxide layer of 75% Sr and 25% Lu", "family": "dipole layers between amorphous silica and largely crystalline hafnia", "design": {"dopant": "Sr", "codopant": "Lu", "share": 25}, "added_cations_1e14_per_cm2": {"Lu": 1.81, "Sr": 5.44}, "method": "Learned potentials made this structure. NEP89 quenched the two films, and PET-MAD relaxed them, and then, with every mass set to 25 u, melted the middle of the stack at 5000 K, held it at 3200 K for 4.5 ps, cooled it to 1400 K in 9 ps and then to 100 K, and relaxed it. r²SCAN at 500 eV (PAW, Γ point, dipole correction) then relaxed it for up to 12 steps, towards 0.12 eV/Å. Atoms tagged 0 stayed where the potentials put them, and those tagged 2 moved as one body. The undoped stacks' and crystalline oxides' values were calculated beforehand in the DFT code, with the same PAW files. A threshold shift is the vacuum step of a blank, which is the same stack with a layer of HfO₂, less this stack's.", "check_against_measurements": "This method missed its check: for six elements, differences between mean shifts were 0.32 V off, where 0.25 was allowed and predicting no change gives 0.44. That supports a large change's direction, and not its size. The other quantities are unchecked. No measured shift was compared for Lu. Measured with Sr alone, in other stacks: the most negative of five caps of unknown dose (Kirsch et al., Applied Physics Letters, 2008), whose shifts were 0.25 to 0.6 V in size (Sivasubramani et al., VLSI Symposium 2007).", "limits": "There is no silicon channel, gate metal or fixed charge, and the layer was put at the interface by hand. The potentials have no explicit long-range electrostatics. PET-MAD's energies favour large dipoles more than r²SCAN's do, so it probably exaggerates differences between layers. The slab's free faces can set its gap. The melt's height is fixed by an assumed volume for each oxide, which the added thickness mostly repeats.", "note": "This is one small glass. Its step scatters from glass to glass by 0.6 to 1.2 V, depending on the layer, so only the mean of many is a prediction. A state's shares are as the DFT code divides it among the atoms, and another division would give other shares.", "zero_of_the_shifts": "The blank only adds HfO₂ to HfO₂, which should shift nothing, yet its vacuum step lies 0.26 ± 0.05 V from that of the stack with no layer, for an unknown cause. So the zero of these shifts is unsure by about that much, and those from the blank were mostly more negative than the measured ones.", "threshold_shift_of_all_cells_V": {"mean": -1.041, "standard_error": 0.085, "cells": 128, "mean_from_the_stack_with_no_layer": -0.776}, "r2SCAN": {"vacuum_step_hafnia_less_silica_eV": -1.118, "slab_gap_eV": 2.649, "highest_filled_state_shares": {"Si": 0.0, "O": 0.91, "Hf": 0.02, "Sr": 0.01, "Lu": 0.06}, "lowest_empty_state_shares": {"Si": 0.0, "O": 0.4, "Hf": 0.6, "Sr": 0.0, "Lu": 0.0}, "threshold_shift_V": -0.042, "largest_force_left_eV_per_angstrom": 0.109, "dopants": {"Lu": {"effective_coordination_number": 5.39, "oxygen_bond_angstrom": 2.213, "share_of_its_oxygens_on_Si": 0.6, "share_of_its_oxygens_on_Hf": 0.4}, "Sr": {"effective_coordination_number": 5.45, "oxygen_bond_angstrom": 2.54, "share_of_its_oxygens_on_Si": 0.52, "share_of_its_oxygens_on_Hf": 0.52}}, "Si_O_Si_bridges": 43, "oxygens_on_one_Si": 10, "O_O_bonds": 0}, "structure_from_the_learned_potentials": {"cell_angstrom": [10.5, 10.5, 29.0], "elements": "Si Si O O Si O Si O Si Si O O O O O O Si O O Si O O Si O O O O O Si O O O O Si O O Si Si O O Si O Si Si O O Si Si O O O O O O Si O O O O O O O Si O O Si O Si Si O O Si O O O O O O Hf O Hf O O O Hf O O O O O O O Hf O O Hf O O O Hf O Hf Hf Hf Hf O Hf O Hf Hf O Hf O O O O O Hf O O Hf Hf O O Hf Hf O O O O O O O O O Hf Hf O O O Hf O Hf Hf O Sr O O Lu O Lu O O Sr O O Sr Sr O Sr Sr", "tags": "01010000111000011101111001001111111001100001110001010110001110011110111022211112211121111122122211112122122121122121211221212111121112221121111211111111111111111", "positions_angstrom": [[4.026, 0.804, 6.094], [7.922, 3.875, 11.828], [7.85, 9.579, 5.248], [7.748, 6.93, 9.772], [6.425, 9.243, 6.006], [7.815, 1.216, 8.462], [9.622, 6.257, 5.923], [5.628, 2.714, 8.741], [4.137, 7.1, 10.984], [3.314, 4.102, 11.677], [0.712, 6.233, 11.642], [0.784, 2.546, 5.403], [5.471, 4.987, 5.454], [0.204, 5.222, 5.223], [9.85, 6.064, 7.542], [5.047, 7.343, 9.603], [6.931, 2.103, 9.526], [1.984, 10.208, 9.77], [6.724, 6.075, 7.515], [6.365, 6.436, 9.084], [10.439, 4.494, 9.755], [4.083, 3.584, 12.96], [0.34, 4.661, 11.327], [9.876, 7.841, 5.576], [8.093, 5.905, 5.414], [4.988, 7.735, 12.203], [2.8, 4.302, 5.342], [1.184, 4.244, 7.416], [8.675, 8.081, 10.553], [6.512, 1.089, 10.782], [1.478, 6.403, 9.068], [1.962, 1.999, 9.244], [7.415, 2.587, 12.768], [4.729, 3.998, 9.037], [5.804, 5.036, 9.655], [3.598, 0.368, 7.627], [8.024, 10.09, 8.371], [1.187, 7.263, 10.432], [3.609, 5.68, 11.464], [4.524, 2.376, 5.938], [1.084, 0.961, 5.706], [5.212, 10.276, 5.622], [9.383, 9.387, 5.818], [10.25, 0.663, 12.568], [9.493, 4.242, 12.143], [2.67, 1.308, 11.827], [1.238, 4.073, 5.804], [2.177, 0.593, 8.416], [4.113, 4.438, 7.595], [6.087, 0.348, 13.213], [6.049, 7.687, 5.607], [3.73, 3.566, 10.202], [2.629, 0.649, 5.226], [8.171, 9.473, 9.849], [7.206, 1.032, 12.276], [6.734, 9.429, 7.608], [9.28, 9.691, 7.423], [1.032, 0.646, 7.294], [7.771, 3.284, 10.305], [1.668, 3.874, 11.812], [2.665, 7.91, 10.828], [10.432, 10.447, 5.125], [4.257, 4.004, 6.037], [8.606, 0.3, 12.485], [6.982, 4.993, 12.487], [1.645, 1.173, 10.634], [10.294, 8.073, 10.203], [0.467, 5.274, 8.436], [5.337, 0.445, 14.749], [8.382, 7.915, 12.118], [0.096, 1.294, 11.073], [6.55, 6.152, 5.921], [5.42, 9.84, 23.063], [7.885, 8.421, 21.721], [2.87, 9.964, 23.177], [8.101, 5.168, 17.479], [0.023, 5.076, 21.0], [0.005, 0.993, 21.14], [1.77, 3.16, 17.675], [10.393, 9.991, 23.22], [9.721, 1.417, 22.867], [4.797, 6.95, 18.283], [0.101, 8.276, 21.132], [5.729, 1.666, 18.284], [9.488, 4.754, 22.734], [0.388, 9.731, 15.923], [7.61, 3.11, 15.694], [5.654, 4.323, 18.048], [0.84, 2.788, 19.671], [0.253, 1.594, 17.476], [2.981, 6.621, 23.104], [7.909, 4.569, 21.55], [3.942, 1.201, 19.155], [0.485, 3.08, 23.013], [8.354, 6.447, 23.194], [6.641, 10.025, 21.494], [2.786, 1.236, 17.508], [8.181, 1.194, 17.744], [5.24, 5.241, 20.983], [1.402, 6.441, 17.537], [5.449, 1.365, 21.258], [3.652, 8.305, 19.22], [4.124, 8.303, 22.615], [1.814, 3.076, 21.488], [6.647, 10.329, 17.801], [2.637, 8.33, 21.201], [1.526, 10.027, 21.57], [7.562, 10.043, 19.684], [4.176, 1.117, 22.868], [9.741, 1.514, 19.151], [2.402, 6.608, 19.498], [9.546, 8.096, 22.772], [0.294, 6.506, 23.076], [2.414, 10.114, 19.558], [2.715, 4.868, 21.26], [8.554, 3.217, 19.228], [5.702, 1.807, 23.875], [4.22, 5.095, 19.033], [7.694, 8.426, 17.61], [8.572, 3.026, 23.576], [6.85, 6.395, 21.677], [9.258, 5.156, 19.144], [7.96, 0.937, 22.146], [10.221, 9.948, 18.865], [4.244, 5.004, 22.769], [7.072, 6.68, 16.326], [8.01, 6.65, 19.937], [2.427, 8.381, 17.493], [10.411, 1.764, 13.729], [3.401, 3.081, 22.938], [8.447, 6.559, 14.922], [5.196, 8.449, 20.875], [2.844, 4.962, 17.53], [5.473, 6.833, 23.051], [2.654, 1.212, 21.346], [1.608, 6.531, 21.506], [7.155, 3.135, 17.625], [6.205, 8.025, 15.12], [5.933, 4.36, 23.555], [10.169, 7.054, 18.506], [1.301, 10.18, 17.541], [4.822, 9.836, 18.508], [8.861, 8.414, 19.247], [6.762, 2.874, 22.636], [4.9, 1.972, 14.986], [4.102, 10.011, 11.878], [4.029, 10.027, 14.504], [3.417, 3.118, 19.382], [5.909, 3.698, 14.25], [1.214, 6.573, 15.612], [6.826, 7.032, 13.318], [1.455, 3.301, 15.791], [0.268, 4.68, 17.842], [3.86, 7.703, 15.44], [0.569, 9.827, 12.82], [6.508, 0.083, 15.813], [9.074, 0.889, 15.514], [10.392, 8.019, 14.155], [5.795, 5.55, 15.2], [9.909, 4.488, 15.362], [2.431, 1.865, 14.227]]}, "structure_after_r2SCAN": {"cell_angstrom": [10.5, 10.5, 29.0], "elements": "Si Si O O Si O Si O Si Si O O O O O O Si O O Si O O Si O O O O O Si O O O O Si O O Si Si O O Si O Si Si O O Si Si O O O O O O Si O O O O O O O Si O O Si O Si Si O O Si O O O O O O Hf O Hf O O O Hf O O O O O O O Hf O O Hf O O O Hf O Hf Hf Hf Hf O Hf O Hf Hf O Hf O O O O O Hf O O Hf Hf O O Hf Hf O O O O O O O O O Hf Hf O O O Hf O Hf Hf O Sr O O Lu O Lu O O Sr O O Sr Sr O Sr Sr", "tags": "01010000111000011101111001001111111001100001110001010110001110011110111022211112211121111122122211112122122121122121211221212111121112221121111211111111111111111", "positions_angstrom": [[4.026, 0.804, 6.094], [7.858, 3.833, 11.806], [7.85, 9.579, 5.248], [7.667, 6.946, 9.76], [6.425, 9.243, 6.006], [7.815, 1.216, 8.462], [9.622, 6.257, 5.923], [5.628, 2.714, 8.741], [4.05, 7.092, 10.866], [3.209, 4.111, 11.601], [0.629, 6.256, 11.624], [0.784, 2.546, 5.403], [5.471, 4.987, 5.454], [0.204, 5.222, 5.223], [9.85, 6.064, 7.542], [4.952, 7.33, 9.484], [6.927, 2.101, 9.498], [1.963, 10.238, 9.776], [6.724, 6.075, 7.515], [6.305, 6.439, 9.055], [10.354, 4.526, 9.734], [3.942, 3.676, 12.927], [0.245, 4.689, 11.302], [9.876, 7.841, 5.576], [8.093, 5.905, 5.414], [4.9, 7.707, 12.087], [2.8, 4.302, 5.342], [1.184, 4.244, 7.416], [8.623, 8.071, 10.513], [6.481, 1.071, 10.704], [1.48, 6.382, 9.071], [1.933, 2.022, 9.191], [7.343, 2.526, 12.712], [4.718, 3.986, 9.034], [5.77, 5.041, 9.661], [3.598, 0.368, 7.627], [8.024, 10.09, 8.371], [1.12, 7.266, 10.402], [3.47, 5.684, 11.31], [4.524, 2.376, 5.938], [1.084, 0.961, 5.706], [5.212, 10.276, 5.622], [9.383, 9.387, 5.818], [10.192, 0.629, 12.436], [9.414, 4.263, 12.145], [2.581, 1.399, 11.78], [1.238, 4.073, 5.804], [2.177, 0.593, 8.416], [4.113, 4.438, 7.595], [5.957, 0.271, 13.054], [6.049, 7.687, 5.607], [3.712, 3.522, 10.178], [2.629, 0.649, 5.226], [8.146, 9.484, 9.849], [7.125, 0.97, 12.199], [6.734, 9.429, 7.608], [9.28, 9.691, 7.423], [1.032, 0.646, 7.294], [7.759, 3.283, 10.275], [1.572, 3.884, 11.723], [2.587, 7.931, 10.775], [10.432, 10.447, 5.125], [4.257, 4.004, 6.037], [8.536, 0.252, 12.442], [6.89, 4.942, 12.436], [1.57, 1.23, 10.581], [10.224, 8.036, 10.11], [0.467, 5.274, 8.436], [5.217, 0.4, 14.579], [8.349, 7.895, 12.077], [-0.001, 1.312, 10.952], [6.55, 6.152, 5.921], [5.203, 9.888, 22.805], [7.669, 8.469, 21.462], [2.654, 10.012, 22.918], [7.866, 5.188, 17.311], [-0.186, 5.125, 20.749], [-0.213, 1.04, 20.888], [1.564, 3.223, 17.447], [10.176, 10.04, 22.961], [9.505, 1.466, 22.608], [4.598, 6.991, 18.024], [-0.129, 8.316, 20.864], [5.533, 1.7, 18.04], [9.272, 4.803, 22.475], [0.146, 9.768, 15.71], [7.469, 3.16, 15.517], [5.43, 4.33, 17.81], [0.623, 2.843, 19.433], [0.058, 1.644, 17.237], [2.765, 6.67, 22.846], [7.693, 4.617, 21.291], [3.747, 1.253, 18.874], [0.268, 3.128, 22.754], [8.138, 6.495, 22.936], [6.425, 10.074, 21.235], [2.591, 1.284, 17.224], [7.988, 1.24, 17.529], [5.027, 5.272, 20.725], [1.183, 6.495, 17.305], [5.233, 1.413, 20.999], [3.446, 8.355, 18.961], [3.908, 8.352, 22.356], [1.598, 3.124, 21.229], [6.47, 10.359, 17.595], [2.421, 8.379, 20.942], [1.31, 10.075, 21.312], [7.393, 10.106, 19.457], [3.96, 1.166, 22.609], [9.543, 1.549, 18.906], [2.198, 6.661, 19.246], [9.33, 8.144, 22.513], [0.078, 6.555, 22.817], [2.208, 10.163, 19.296], [2.498, 4.917, 21.001], [8.358, 3.249, 19.027], [5.486, 1.856, 23.617], [4.014, 5.131, 18.777], [7.487, 8.451, 17.433], [8.356, 3.075, 23.317], [6.634, 6.444, 21.418], [9.06, 5.191, 18.925], [7.744, 0.985, 21.887], [10.031, 9.986, 18.618], [4.028, 5.053, 22.51], [6.875, 6.74, 16.206], [7.814, 6.691, 19.709], [2.228, 8.422, 17.238], [10.362, 1.727, 13.585], [3.184, 3.13, 22.679], [8.266, 6.596, 14.814], [4.989, 8.483, 20.622], [2.641, 5.031, 17.28], [5.256, 6.882, 22.792], [2.438, 1.261, 21.087], [1.391, 6.579, 21.248], [6.975, 3.172, 17.433], [6.028, 8.051, 14.959], [5.716, 4.408, 23.296], [9.956, 7.095, 18.278], [1.102, 10.228, 17.291], [4.631, 9.88, 18.276], [8.685, 8.455, 19.054], [6.545, 2.922, 22.377], [4.802, 1.934, 14.8], [3.818, 9.944, 11.869], [3.891, 9.993, 14.392], [3.192, 3.164, 19.122], [5.764, 3.73, 14.134], [1.012, 6.593, 15.382], [6.718, 7.02, 13.217], [1.281, 3.386, 15.569], [0.06, 4.728, 17.604], [3.691, 7.563, 15.211], [0.552, 9.802, 12.593], [6.416, 0.073, 15.615], [8.888, 0.97, 15.301], [10.194, 8.073, 13.988], [5.602, 5.598, 15.043], [9.74, 4.541, 15.119], [2.332, 1.875, 14.173]]}, "run_times": ["melt and quench of 2 cells with the learned potential PET-MAD, 64 runs (161 atoms): 2,335 to 5,266 s each on 4 vCPUs (AMD EPYC, Intel Xeon).", "r²SCAN relaxation, 128 runs (161 atoms): 110 to 1,275 s each on 16 vCPUs (AMD EPYC, Intel Xeon).", "HSE06 single point, 4 runs (161 atoms): 382 to 676 s each on 16 vCPUs (AMD EPYC)."]}